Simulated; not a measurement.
{"formula": "YTi2Ru3", "space_group": "P4/mmm", "property": "electric field gradients and quadrupole couplings", "method": {"name": "r²SCAN", "program": "dft", "known_error": "In our tests on 74 crystals, 83 quadrupole couplings of various elements lay typically 10% from the measured ones, and within 25% four times in five, though small ones can be far off."}, "notes": ["The gradients are for atoms at rest. Vzz is the tensor's principal value of largest size. A coupling is the size of eQVzz/h, for the isotope's tabulated quadrupole moment Q (Stone, IAEA, INDC(NDS)-0833, 2021). A site's number counts its element's sites in the structure's order."], "caution": "Some of these results are doubtful; see the notes after them.", "structure": {"cell": {"a": 3.143, "c": 9.73}, "sites": [["Y", "1a", 0, 0, 0], ["Ti", "2g", 0, 0, 0.3416], ["Ru", "1d", 0.5, 0.5, 0.5], ["Ru", "2h", 0.5, 0.5, 0.1961]], "relaxed_in": "r²SCAN", "starting_structure": "a guess, made by putting other elements into a known structure and scaling its cell"}, "values": {"sites": {"Y": {"Vzz_1e21_V_per_m2": -4.17, "asymmetry": 0.0}, "Ti": {"Vzz_1e21_V_per_m2": -0.2, "asymmetry": 0.0, "Vzz_axis": "along c", "isotope": "49Ti", "quadrupole_coupling_size_MHz": 1.19, "highest_NQR_line_MHz": 0.255}, "Ru1": {"Vzz_1e21_V_per_m2": -2.15, "asymmetry": 0.0, "isotope": "101Ru", "quadrupole_coupling_size_MHz": 24.0, "highest_NQR_line_MHz": 7.19}, "Ru2": {"Vzz_1e21_V_per_m2": 4.07, "asymmetry": 0.0, "isotope": "101Ru", "quadrupole_coupling_size_MHz": 45.3, "highest_NQR_line_MHz": 13.6}}}, "ground_state": {"method": "r²SCAN", "program": "dft", "energy_above_hull_meV_per_atom": 53, "magnetic_order": "none"}, "notes_on_the_results": {"notes": ["At Ti, a coarser mesh of k-points changes the gradient by 14%.", "At Y, Ru1 and Ru2, a coarser mesh of k-points may change the gradient by up to a quarter, or by 0.04 × 10²¹ V/m² where it is small."]}, "run_times": {"this_property": ["r²SCAN single point with electric field gradients (6 atoms, 3,888 k-points): 12 s on 16 vCPUs (AMD EPYC).", "r²SCAN single point with electric field gradients (6 atoms, 1,960 k-points): 16 s on 4 vCPUs (AMD EPYC).", "Together these used 4.3 vCPU-minutes."]}}